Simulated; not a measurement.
{"formula": "Ca2CuO3", "space_group": "Immm", "property": "refractive index and optical absorption", "method": {"name": "r²SCAN by independent particles, moved to HSE06's gap, without excitons, local fields, phonons or spin–orbit coupling", "program": "dft", "known_error": "We have no test on magnets, and in our tests on 54 other crystals with direct gaps over 1.2 eV, it missed the refractive index measured below the gap by 3% on average."}, "notes": ["The onsets share the error of HSE06's gap. In our tests on nine magnetic oxides of copper, HSE06's gap was always wider than the measured one, by 1.4 eV on average.", "The remaining notes are on the crystal's structure and ground state.", "r²SCAN can choose the wrong magnetic order, or give one to a crystal that really has none."], "caution": "Some of these results are doubtful; see the notes after them.", "structure": {"cell": {"a": 3.248, "b": 3.774, "c": 12.141}, "sites": [["Ca", "4i", 0, 0, 0.3504], ["Cu", "2a", 0, 0, 0], ["O", "2d", 0.5, 0, 0.5], ["O", "4i", 0, 0, 0.1604]], "relaxed_in": "r²SCAN", "starting_structure": "a measured one from the Crystallography Open Database"}, "values": {"refractive_index_at_long_wavelengths": 2.09, "electronic_permittivity": 4.44, "refractive_index_at_589_nm": 2.2, "refractive_index_at_589_nm_by_polarisation": {"along a": 1.88, "along b": 2.69, "along c": 2.03}, "birefringence_at_long_wavelengths": 0.593, "birefringence_at_589_nm": 0.81, "abbe_number": 12, "onset_of_direct_absorption_at_1_per_μm_eV": 3.68, "onset_above_band_gap_eV": 0.38, "onset_of_direct_absorption_at_10_per_μm_eV": 3.68, "direct_absorption_at_589_nm_per_μm": 0, "efficiency_of_an_ideal_solar_cell_0.5_μm_thick_by_direct_absorption_percent": 0.6}, "ground_state": {"method": "r²SCAN", "program": "dft", "energy_above_hull_meV_per_atom": 0, "magnetic_order": "antiferromagnetic"}, "notes_on_the_results": {"notes": ["Every transition is moved up by 2.33 eV, which makes the least direct gap 3.68 eV, as in HSE06. The band gap in HSE06 is 3.30 eV, and without phonons nothing is absorbed between the two.", "The transition across r²SCAN's least direct gap is allowed: its Kane energy 2|p|²/m is 1.1 eV, as a mean over polarisations (0.00 along a, 3.2 along b and 0.00 along c).", "The polarisations' onsets lie close together: their spread, from where one reaches 1 per μm to where all do, is 0.01 eV.", "Up to 11 eV, the mean ε₂, smoothed, has peaks of 13 at 3.7 eV, 1.1 at 5.2 eV and 4.5 at 6.8 eV.", "The mean indices, the absorption, its onsets and the efficiency are from n and k averaged over the three principal polarisations, whose permittivities are the eigenvalues of the complex tensor. The electronic permittivity is the mean of those eigenvalues in the static limit, and so needn't be the mean index squared.", "The shift exceeds the gap that it corrects, so the strength of the absorption near the edge is uncertain. Where that absorption is strong, the index is uncertain too, even at long wavelengths. In a magnet one shift for all transitions is crude, and those within an ion's own shell, which colour many such crystals, are missing.", "The remaining notes are on the crystal's structure and ground state.", "Without a U, the gap in r²SCAN of a compound with moments on an open d shell can be several times too narrow."]}, "run_times": {"this_property": ["HSE06 single point with band energies (12 atoms, 60 k-points, bands at 4 k-points, spin-polarised): 80 s on 16 vCPUs (AMD EPYC).", "r²SCAN single point with independent-particle optics, 2 runs (12 atoms, 288 k-points, spin-polarised): 13 s (1 k-point for the optics, 36 empty bands) and 9.6 min (54 empty bands) on 16 vCPUs.", "Together these used 3.0 vCPU-hours."]}}